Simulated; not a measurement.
{"material": "amorphous SiO₂/largely crystalline HfO₂ with an oxide layer of 50% Ga and 50% Sc", "family": "dipole layers between amorphous silica and largely crystalline hafnia", "design": {"dopant": "Ga", "codopant": "Sc", "share": 50}, "added_cations_1e14_per_cm2": {"Ga": 3.63, "Sc": 3.63}, "method": "Learned potentials made this structure. NEP89 quenched the two films, and PET-MAD relaxed them, and then, with every mass set to 25 u, melted the middle of the stack at 5000 K, held it at 3200 K for 4.5 ps, cooled it to 1400 K in 9 ps and then to 100 K, and relaxed it. r²SCAN at 500 eV (PAW, Γ point, dipole correction) then relaxed it for up to 12 steps, towards 0.12 eV/Å. Atoms tagged 0 stayed where the potentials put them, and those tagged 2 moved as one body. The undoped stacks' and crystalline oxides' values were calculated beforehand in the DFT code, with the same PAW files. A threshold shift is the vacuum step of a blank, which is the same stack with a layer of HfO₂, less this stack's.", "check_against_measurements": "This method missed its check: for six elements, differences between mean shifts were 0.32 V off, where 0.25 was allowed and predicting no change gives 0.44. That supports a large change's direction, and not its size. The other quantities are unchecked. No measured shift was compared for Ga. Measured with Sc alone, in other stacks: −0.05 V for a whole film of its oxide, with fixed charge taken out (Adachi et al., ECS Transactions 11(4), 157, 2007).", "limits": "There is no silicon channel, gate metal or fixed charge, and the layer was put at the interface by hand. The potentials have no explicit long-range electrostatics. PET-MAD's energies favour large dipoles more than r²SCAN's do, so it probably exaggerates differences between layers. The slab's free faces can set its gap. The melt's height is fixed by an assumed volume for each oxide, which the added thickness mostly repeats.", "note": "This is one small glass. Its step scatters from glass to glass by 0.6 to 1.2 V, depending on the layer, so only the mean of many is a prediction. A state's shares are as the DFT code divides it among the atoms, and another division would give other shares.", "zero_of_the_shifts": "The blank only adds HfO₂ to HfO₂, which should shift nothing, yet its vacuum step lies 0.26 ± 0.05 V from that of the stack with no layer, for an unknown cause. So the zero of these shifts is unsure by about that much, and those from the blank were mostly more negative than the measured ones. This layer's mean shift is negative from the blank and positive from the stack with no layer, so the calculation doesn't show which way it moves a threshold.", "threshold_shift_of_all_cells_V": {"mean": -0.052, "standard_error": 0.061, "cells": 126, "mean_from_the_stack_with_no_layer": 0.207}, "left_out_of_the_mean_because": "the gap was under 0.2 eV", "r2SCAN": {"vacuum_step_hafnia_less_silica_eV": -2.98, "slab_gap_eV": 0.057, "highest_filled_state_shares": {"O": 0.95, "Si": 0.05, "Hf": 0.0, "Sc": 0.0, "Ga": 0.0}, "lowest_empty_state_shares": {"O": 0.38, "Si": 0.0, "Hf": 0.36, "Sc": 0.23, "Ga": 0.02}, "threshold_shift_V": 1.392, "largest_force_left_eV_per_angstrom": 0.082, "dopants": {"Ga": {"effective_coordination_number": 4.15, "oxygen_bond_angstrom": 1.884, "share_of_its_oxygens_on_Si": 0.47, "share_of_its_oxygens_on_Hf": 0.59}, "Sc": {"effective_coordination_number": 4.42, "oxygen_bond_angstrom": 2.057, "share_of_its_oxygens_on_Si": 0.44, "share_of_its_oxygens_on_Hf": 0.62}}, "Si_O_Si_bridges": 41, "oxygens_on_one_Si": 14, "O_O_bonds": 0}, "structure_from_the_learned_potentials": {"cell_angstrom": [10.5, 10.5, 29.0], "elements": "O Si O O Si O O O O O O O Si Si O O Si Si O O Si O O O O O O Si Si O Si Si O Si Si Si O Si O O O Si Si O O O O O Si Si O O Si Si O O O O O O Si O O O O Si O O O O Si O O O O Hf O O Hf O O O O O O O Hf O O O O O O Hf O O O O Hf O O O Hf Hf O O Hf Hf O O O O O O O O Hf O Hf O Hf Hf O Hf O Hf O Hf O Hf Hf O Hf O O Hf O Hf Hf O O Hf O Hf O O Sc O Ga Sc O O O Ga Ga O Ga O Sc O O Sc O O", "tags": "11101010001001110000010010011111101100010101111100010010000101001011001012222211221111222121212211221211112221111112122212222121211121212221121111111111111111111111", "positions_angstrom": [[1.858, 3.686, 10.327], [5.936, 0.705, 15.672], [10.185, 2.286, 11.312], [10.174, 3.996, 5.472], [5.165, 10.497, 11.527], [6.128, 1.006, 5.95], [5.754, 1.174, 10.527], [4.032, 7.667, 8.574], [0.287, 7.834, 7.788], [8.171, 8.088, 8.138], [5.242, 0.765, 12.942], [9.475, 1.37, 5.864], [5.433, 10.312, 6.845], [3.264, 3.455, 9.588], [10.011, 8.68, 10.142], [0.841, 8.859, 12.607], [9.619, 8.668, 8.538], [2.504, 10.096, 7.106], [2.319, 4.42, 5.851], [2.261, 8.677, 6.304], [0.765, 8.012, 6.244], [6.93, 7.064, 10.162], [1.303, 0.606, 6.733], [10.314, 9.224, 5.633], [7.572, 7.169, 12.565], [5.412, 8.695, 6.527], [7.575, 3.194, 5.774], [2.018, 4.376, 13.673], [8.673, 7.256, 13.695], [4.333, 4.106, 10.656], [6.328, 7.474, 11.557], [8.849, 1.407, 11.267], [10.029, 4.486, 10.16], [4.936, 7.294, 7.27], [4.639, 4.893, 12.051], [0.488, 3.669, 11.136], [6.409, 2.52, 8.077], [6.594, 1.3, 9.138], [6.242, 6.45, 7.717], [3.208, 1.801, 9.484], [8.523, 5.543, 8.696], [0.191, 9.588, 11.329], [10.264, 0.127, 6.517], [8.114, 1.358, 9.825], [0.801, 4.256, 12.614], [9.395, 0.931, 15.526], [5.144, 6.436, 11.92], [5.96, 9.061, 11.633], [9.132, 2.937, 6.181], [0.816, 5.0, 6.105], [6.099, 10.469, 8.327], [1.202, 0.191, 10.693], [6.217, 2.586, 6.451], [9.75, 4.507, 8.57], [1.614, 5.34, 14.971], [9.269, 3.171, 7.785], [0.504, 5.069, 7.703], [4.152, 6.164, 6.393], [0.719, 6.55, 5.54], [3.672, 10.19, 11.051], [3.755, 4.588, 6.624], [3.312, 5.129, 13.015], [2.544, 9.824, 8.698], [3.454, 4.271, 8.187], [6.43, 1.0, 17.182], [7.463, 6.754, 8.709], [5.727, 4.014, 12.858], [7.894, 1.774, 12.538], [3.888, 0.28, 6.704], [4.923, 3.544, 6.125], [2.658, 0.308, 9.96], [9.679, 10.195, 7.98], [9.377, 3.848, 15.286], [2.611, 2.443, 21.508], [10.385, 2.434, 21.702], [4.015, 7.684, 21.998], [2.643, 0.686, 23.459], [7.894, 0.686, 23.459], [10.041, 5.605, 15.574], [8.776, 8.768, 14.237], [10.379, 5.931, 21.707], [7.889, 4.185, 23.473], [6.7, 1.95, 14.867], [4.285, 4.186, 16.34], [1.282, 7.59, 19.33], [3.854, 7.752, 19.872], [9.262, 4.181, 21.998], [2.639, 4.183, 23.468], [0.204, 0.679, 23.517], [0.209, 7.636, 15.913], [2.602, 5.928, 21.51], [8.996, 7.621, 19.735], [7.852, 5.929, 21.512], [8.025, 5.832, 18.976], [7.861, 2.445, 21.512], [10.385, 9.429, 21.699], [1.271, 0.736, 19.204], [9.321, 2.095, 17.836], [1.352, 2.434, 23.09], [7.891, 7.682, 23.463], [3.405, 6.377, 17.713], [5.45, 7.689, 23.528], [2.479, 9.489, 19.332], [8.082, 2.53, 19.36], [1.367, 4.281, 19.32], [6.093, 2.384, 19.288], [4.015, 4.185, 21.997], [6.603, 2.437, 23.095], [5.131, 9.434, 21.706], [1.482, 2.5, 17.296], [9.349, 9.641, 17.844], [6.016, 9.582, 19.061], [8.916, 4.272, 19.89], [3.898, 4.227, 19.743], [7.3, 7.802, 17.827], [0.2, 7.682, 23.522], [5.258, 3.971, 18.174], [5.455, 0.685, 23.52], [9.267, 7.68, 21.995], [5.448, 4.185, 23.526], [7.963, 9.391, 19.352], [4.02, 0.687, 21.994], [2.639, 7.682, 23.465], [6.599, 5.934, 23.098], [5.136, 2.438, 21.705], [2.319, 2.513, 19.271], [5.128, 5.937, 21.711], [2.45, 5.885, 19.453], [2.609, 9.432, 21.509], [5.143, 7.732, 18.236], [10.408, 7.938, 17.885], [1.357, 9.37, 17.527], [1.351, 9.429, 23.09], [8.696, 0.668, 19.921], [7.861, 9.432, 21.51], [0.266, 0.748, 17.193], [0.197, 4.181, 23.524], [9.272, 0.681, 21.992], [6.601, 9.434, 23.092], [8.133, 6.455, 15.046], [3.844, 9.358, 17.704], [1.347, 5.929, 23.094], [3.788, 0.576, 19.876], [3.01, 2.258, 16.01], [5.271, 7.36, 16.164], [5.968, 5.86, 18.86], [7.124, 8.044, 15.857], [9.549, 6.013, 17.564], [5.216, 0.802, 18.662], [3.637, 6.133, 15.788], [9.365, 10.452, 11.901], [2.495, 2.966, 14.246], [1.812, 0.547, 15.752], [2.84, 9.547, 16.118], [6.182, 2.312, 13.05], [10.162, 6.601, 13.603], [0.992, 7.965, 14.189], [7.353, 3.993, 17.764], [8.276, 2.622, 16.218], [2.699, 8.077, 14.988], [6.684, 9.886, 15.1], [8.405, 0.197, 14.039], [4.324, 0.673, 15.608], [3.943, 2.212, 17.945]]}, "structure_after_r2SCAN": {"cell_angstrom": [10.5, 10.5, 29.0], "elements": "O Si O O Si O O O O O O O Si Si O O Si Si O O Si O O O O O O Si Si O Si Si O Si Si Si O Si O O O Si Si O O O O O Si Si O O Si Si O O O O O O Si O O O O Si O O O O Si O O O O Hf O O Hf O O O O O O O Hf O O O O O O Hf O O O O Hf O O O Hf Hf O O Hf Hf O O O O O O O O Hf O Hf O Hf Hf O Hf O Hf O Hf O Hf Hf O Hf O O Hf O Hf Hf O O Hf O Hf O O Sc O Ga Sc O O O Ga Ga O Ga O Sc O O Sc O O", "tags": "11101010001001110000010010011111101100010101111100010010000101001011001012222211221111222121212211221211112221111112122212222121211121212221121111111111111111111111", "positions_angstrom": [[1.725, 3.626, 10.207], [5.683, 0.736, 15.535], [10.142, 2.303, 11.429], [10.174, 3.996, 5.472], [5.076, 10.526, 11.462], [6.128, 1.006, 5.95], [5.708, 1.214, 10.506], [4.032, 7.667, 8.574], [0.287, 7.834, 7.788], [8.171, 8.088, 8.138], [5.204, 0.772, 12.892], [9.475, 1.37, 5.864], [5.433, 10.312, 6.845], [3.176, 3.445, 9.547], [9.954, 8.672, 10.147], [0.731, 8.903, 12.573], [9.619, 8.668, 8.538], [2.504, 10.096, 7.106], [2.319, 4.42, 5.851], [2.261, 8.677, 6.304], [0.765, 8.012, 6.244], [7.0, 7.032, 10.205], [1.303, 0.606, 6.733], [10.314, 9.224, 5.633], [7.215, 7.179, 12.652], [5.412, 8.695, 6.527], [7.575, 3.194, 5.774], [1.898, 4.427, 13.603], [8.452, 7.249, 13.623], [4.147, 4.074, 10.716], [6.152, 7.493, 11.44], [8.802, 1.448, 11.276], [9.91, 4.446, 10.17], [4.936, 7.294, 7.27], [4.515, 4.948, 12.022], [0.421, 3.671, 11.098], [6.409, 2.52, 8.077], [6.594, 1.3, 9.138], [6.242, 6.45, 7.717], [3.167, 1.8, 9.455], [8.523, 5.543, 8.696], [0.108, 9.625, 11.286], [10.264, 0.127, 6.517], [8.1, 1.388, 9.828], [0.752, 4.41, 12.493], [9.129, 0.956, 15.393], [4.931, 6.486, 11.755], [5.855, 9.09, 11.521], [9.132, 2.937, 6.181], [0.816, 5.0, 6.105], [6.099, 10.469, 8.327], [1.102, 0.23, 10.639], [6.217, 2.586, 6.451], [9.75, 4.507, 8.57], [1.416, 5.343, 14.9], [9.269, 3.171, 7.785], [0.504, 5.069, 7.703], [4.152, 6.164, 6.393], [0.719, 6.55, 5.54], [3.553, 10.266, 11.087], [3.755, 4.588, 6.624], [3.265, 5.196, 13.118], [2.544, 9.824, 8.698], [3.454, 4.271, 8.187], [6.143, 1.01, 17.068], [7.463, 6.754, 8.709], [5.654, 4.094, 12.796], [7.794, 1.819, 12.505], [3.888, 0.28, 6.704], [4.923, 3.544, 6.125], [2.578, 0.328, 9.928], [9.679, 10.195, 7.98], [9.184, 3.853, 15.14], [2.238, 2.477, 21.33], [10.012, 2.468, 21.524], [3.642, 7.718, 21.82], [2.27, 0.72, 23.281], [7.522, 0.72, 23.281], [9.83, 5.6, 15.482], [8.571, 8.764, 14.164], [10.006, 5.965, 21.529], [7.516, 4.219, 23.295], [6.447, 2.006, 14.784], [4.009, 4.19, 16.196], [0.966, 7.626, 19.175], [3.531, 7.776, 19.701], [8.889, 4.215, 21.82], [2.266, 4.217, 23.29], [-0.169, 0.714, 23.339], [0.007, 7.616, 15.801], [2.229, 5.963, 21.333], [8.66, 7.66, 19.578], [7.479, 5.963, 21.334], [7.708, 5.865, 18.808], [7.489, 2.479, 21.334], [10.012, 9.463, 21.521], [0.961, 0.768, 19.053], [9.029, 2.131, 17.685], [0.98, 2.468, 22.912], [7.519, 7.716, 23.285], [3.109, 6.396, 17.539], [5.077, 7.723, 23.35], [2.156, 9.512, 19.154], [7.755, 2.56, 19.172], [1.039, 4.318, 19.126], [5.761, 2.425, 19.139], [3.642, 4.219, 21.819], [6.231, 2.471, 22.917], [4.758, 9.468, 21.528], [1.184, 2.522, 17.113], [9.031, 9.67, 17.673], [5.684, 9.6, 18.908], [8.567, 4.303, 19.725], [3.559, 4.26, 19.571], [6.992, 7.826, 17.666], [-0.173, 7.716, 23.345], [4.951, 3.999, 18.008], [5.082, 0.719, 23.342], [8.894, 7.714, 21.817], [5.075, 4.219, 23.348], [7.632, 9.424, 19.163], [3.648, 0.721, 21.816], [2.267, 7.716, 23.287], [6.226, 5.968, 22.92], [4.763, 2.472, 21.527], [1.993, 2.548, 19.08], [4.755, 5.971, 21.534], [2.126, 5.915, 19.264], [2.236, 9.467, 21.332], [4.828, 7.746, 18.061], [10.095, 7.972, 17.732], [1.039, 9.405, 17.37], [0.978, 9.464, 22.912], [8.353, 0.698, 19.751], [7.488, 9.466, 21.332], [-0.045, 0.775, 17.017], [-0.176, 4.215, 23.346], [8.899, 0.716, 21.814], [6.229, 9.468, 22.914], [7.948, 6.453, 14.996], [3.534, 9.376, 17.539], [0.975, 5.963, 22.916], [3.464, 0.607, 19.706], [2.739, 2.254, 15.854], [4.999, 7.36, 16.005], [5.654, 5.881, 18.695], [6.837, 8.039, 15.682], [9.276, 6.033, 17.444], [4.903, 0.83, 18.507], [3.392, 6.15, 15.595], [9.271, 10.473, 11.876], [2.295, 2.961, 14.082], [1.536, 0.555, 15.595], [2.562, 9.564, 15.949], [6.065, 2.374, 12.921], [9.937, 6.601, 13.492], [0.776, 7.94, 14.079], [7.043, 4.015, 17.586], [8.016, 2.676, 16.05], [2.471, 8.066, 14.876], [6.456, 9.914, 15.01], [8.165, 0.179, 13.909], [4.07, 0.688, 15.463], [3.635, 2.228, 17.786]]}, "run_times": ["melt and quench of 2 cells with the learned potential PET-MAD, 64 runs (164 atoms): 2,582 to 6,351 s each on 4 vCPUs (AMD EPYC, Intel Xeon).", "r²SCAN relaxation, 127 runs (164 atoms): 113 to 1,102 s each on 16 vCPUs (AMD EPYC, Intel Xeon).", "HSE06 single point, 4 runs (164 atoms): 692 to 893 s each on 16 vCPUs (AMD EPYC, Intel Xeon)."]}